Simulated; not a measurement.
{"formula": "Cs4PdAs2S8", "space_group": "P-1", "property": "refractive index and optical absorption", "method": {"name": "r²SCAN+rVV10 by independent particles, moved to HSE06's gap, without excitons, local fields, phonons or spin–orbit coupling", "program": "dft", "known_error": "In our tests on 54 crystals with direct gaps over 1.2 eV, it missed the refractive index measured below the gap by 3% on average, while Abbe numbers were about a quarter too high, and absorption near the edge was often only half the measured."}, "notes": ["The onsets share the error of HSE06's gap. In our tests on nine compounds of Pd, Pt or Ir without moments, none an oxide, fluoride or chloride, HSE06 missed the measured gap by 0.3 eV on average, either way.", "Coordinates of k are in the reciprocal axes of the conventional cell.", "The remaining notes are on the crystal's structure and ground state.", "The gap in r²SCAN+rVV10 is typically 20 to 30% too narrow, by our tests."], "structure": {"cell": {"a": 7.005, "b": 7.275, "c": 9.57, "alpha": 88.55, "beta": 73.09, "gamma": 83.02}, "sites": [["Cs", "2i", 0.3048, 0.3044, 0.1201], ["Cs", "2i", 0.2932, 0.7586, 0.4796], ["Pd", "1a", 0, 0, 0], ["As", "2i", 0.1523, 0.2629, 0.7293], ["S", "2i", 0.152, 0.8087, 0.1488], ["S", "2i", 0.2111, 0.2542, 0.4976], ["S", "2i", 0.2217, 0.5133, 0.8026], ["S", "2i", 0.3019, 1.0163, 0.8144]], "relaxed_in": "r²SCAN+rVV10", "starting_structure": "a guess, made by putting other elements into another crystal's structure, and relaxing or resizing it with learned potentials"}, "values": {"refractive_index_at_long_wavelengths": 2.08, "electronic_permittivity": 4.33, "refractive_index_at_589_nm": 2.17, "refractive_index_at_589_nm_by_polarisation": {"at 34° from a": 2.09, "at 41° from b": 2.1, "at 38° from c": 2.33}, "birefringence_at_long_wavelengths": 0.196, "birefringence_at_589_nm": 0.24, "abbe_number": 15, "onset_of_direct_absorption_at_1_per_μm_eV": 3.08, "onset_above_band_gap_eV": 0.11, "onset_of_direct_absorption_at_10_per_μm_eV": 3.57, "direct_absorption_at_589_nm_per_μm": 0, "efficiency_of_an_ideal_solar_cell_0.5_μm_thick_by_direct_absorption_percent": 3.4}, "ground_state": {"method": "r²SCAN+rVV10", "program": "dft", "energy_above_hull_meV_per_atom": 0, "magnetic_order": "none"}, "notes_on_the_results": {"notes": ["Every transition is moved up by 0.95 eV, which makes the least direct gap 3.03 eV, as in HSE06. The band gap in HSE06 is 2.97 eV, and without phonons nothing is absorbed between the two.", "The transition across r²SCAN+rVV10's least direct gap, at the zone-boundary point k = (0.5, 0, 0), is forbidden or nearly so: its Kane energy 2|p|²/m is under 0.01 eV. The first transition at that point whose mean Kane energy is 1 eV or more lies 1.20 eV higher.", "Some polarisation reaches 1 per μm at 3.05 eV, and at 3.17 eV all of them do, a spread of 0.11 eV. The first polarisation lies at 13° from a and the last at 29° from b, 76° apart.", "Up to 10 eV, the mean ε₂, smoothed by 0.1 eV, has peaks of 3.5 at 4.3 eV, 4.2 at 5.6 eV, 6.9 at 7.8 eV and 5.1 at 9.4 eV.", "Sunlight (AM1.5G) offers 2.0 mA/cm² above the band gap of 2.97 eV, of which a film 500 nm thick on a mirror, with no reflection at its front, absorbs 1.4 by direct transitions. With only the radiative loss of a perfect absorber with that gap, a film's efficiency would be 3.4%."]}, "run_times": {"this_property": ["HSE06 single point with band energies (15 atoms, 24 k-points, bands at 7 k-points): 26 s on 32 vCPUs (AMD EPYC).", "r²SCAN+rVV10 single point with independent-particle optics (15 atoms, 45 k-points, 152 bands, k·p interpolation between the k-points): 29 s on 16 vCPUs (AMD EPYC).", "r²SCAN+rVV10 single point with independent-particle optics (15 atoms, 45 k-points, 1 k-point for the optics, 34 empty bands): 25 s on 16 vCPUs (AMD EPYC).", "Together these used 28 vCPU-minutes."]}}